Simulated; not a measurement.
{"formula": "HfSiO4", "space_group": "I4_1/amd", "property": "point defect", "of": {"defect": "Nb on Hf's site"}, "method": {"name": "HSE06 supercell at one k-point, with the atoms relaxed from where r²SCAN left them after a search in PBEsol, and corrected for its size, with r²SCAN's changes of energy in a larger supercell of 252 atoms", "program": "VASP 6.6.1, with our DFT code for the band gap and the permittivities, and pydefect 0.10.1 for the correction", "known_error": "Twenty donors' levels were 0.13 eV from measured ones on average, but the eight deeper than 0.1 eV were 0.3 off and the worst 1.2; those tests had no larger supercell and no relaxation in the hybrid."}, "notes": ["Where Nb has a partly filled d or f shell, its levels are less sure, since its starting structures and spins are r²SCAN's, and a hybrid too can misplace such a shell.", "Each charge's spin was chosen in PBEsol, at a k-point that splits degenerate levels, so a higher one may be the true one. Only the nearest neighbours are listed, so longer bonds may be left out.", "The remaining notes are on the crystal's structure and ground state.", "The gap in r²SCAN is typically 20 to 30% too narrow, by our tests."], "caution": "Some of these results are doubtful; see the notes after them.", "values": {"host_band_gap_eV": 7.23, "transition_levels": [{"charges": "+1/0", "above_valence_band_eV": 3.6, "below_conduction_band_eV": 3.63}, {"charges": "0/-1", "above_valence_band_eV": 5.32, "below_conduction_band_eV": 1.91}], "capture_of_a_carrier": {"charge_before": 1, "captures": "electron", "zero_phonon_line_eV": 3.63, "relaxation_energy_eV": 0.95, "mean_phonon_energy_meV": 101, "huang_rhys_factor": 9.4, "classical_barrier_to_nonradiative_capture_eV": 1.89, "emission_peak_if_radiative_eV": 2.68, "emission_width_at_300_K_eV": 0.74}}, "structure": {"origin_choice": 2, "cell": {"a": 6.582, "c": 5.971}, "sites": [["Hf", "4a", 0, 0.75, 0.125], ["Si", "4b", 0, 0.25, 0.375], ["O", "16h", 0, 0.0654, 0.1949]], "relaxed_in": "r²SCAN", "starting_structure": "a measured one from the Crystallography Open Database"}, "ground_state": {"method": "r²SCAN", "program": "our DFT code", "energy_above_hull_meV_per_atom": 0, "magnetic_order": "none"}, "notes_on_the_results": {"notes": ["Charges from +1 to −3 were calculated, in a supercell of 96 atoms whose images lie 11.1 Å apart. There, at one mean-value k-point, away from Γ, VASP relaxed 21 defect structures with PBEsol, and then, with r²SCAN, the best at each charge that the defect held. A relaxation stops, often at its first step in the second functional, once it is predicted to gain under 4 meV more in the first or 8 meV in the second, and that gain is counted. One that runs out of steps may have up to 50 meV left. The size correction (after Kumagai and Oba) uses a static permittivity of 11.6.", "VASP then relaxed the perfect cell and five of the defect's structures in HSE06, on the same lattice. The perfect cell's atoms moved by up to 0.01 Å, which gained 0.01 eV, and the defect's structures were given the same moves beforehand. The valence-band top is the perfect cell's highest level, moved by r²SCAN's step from its k-point to the true top. The gap of 7.23 eV is HSE06's by our DFT code on r²SCAN's structure, less the 0.01 eV by which relaxing narrowed it at the cell's k-point. These values leave out spin–orbit coupling, which hardly changes the ground state's gap.", "With r²SCAN, VASP also relaxed the states that are stable or nearly so in a larger supercell, of 252 atoms whose images lie 14.5 Å apart, and corrected them likewise. That changed their energies by 0.00 eV at +1, −0.01 eV at 0, +0.02 eV at −1, −0.09 eV at −2 and −0.01 eV at −3. HSE06 wasn't run in that cell, and its energies at those charges are given the same changes.", "As the Fermi level rises through the gap, the defect's charge goes from +1 to 0, then −1. (+1/0) lies 3.60 eV above the valence-band top and 3.63 eV below the conduction-band bottom. (0/−1) lies 5.32 eV above the valence-band top and 1.91 eV below the conduction-band bottom.", "Counting from the valence-band top, the study from r²SCAN's energies, in HSE06's gap of 7.24 eV on r²SCAN's structure, has (+1/0) at 3.83 eV; (0/−1) at 5.39 eV; (−1/−3) at 7.18 eV.", "At a charge of +1, it has 8 O at 2.06 to 2.20 Å, where Hf had 8 O at 2.12 to 2.26 Å. At a charge of 0, with one unpaired electron and 94% of the atoms' spin on one Nb, it has 8 O at 2.14 to 2.22 Å, where Hf had 8 O at 2.12 to 2.26 Å. At a charge of −1, with two unpaired electrons and 95% of the atoms' spin on one Nb, it has 7 O at 2.12 to 2.31 Å, where Hf had 8 O at 2.12 to 2.26 Å (of which 1 O is now 2.73 Å away).", "At a charge of −3 it can rearrange, but the best such structure that was found misses being stable by 0.13 eV where it comes nearest: it has 6 O at 2.16 to 2.33 Å and 1 Si at 2.24 Å, where Hf had 8 O at 2.12 to 2.26 Å (of which 2 O are now 3.07 Å away), and lies 0.6 Å off the site.", "The defect's own relaxation in HSE06 gained 0.01 eV at +1, 0.01 eV at 0, 0.01 eV at −1, 0.03 eV at −2 and 0.02 eV at −3.", "At a charge of +1 the defect can capture an electron from the conduction-band bottom, which frees 3.63 eV. The atoms then move, by 1.3 amu^½ Å in mass-weighted distance, and give 0.95 eV to phonons, so the emission peaks at 2.68 eV. Of that relaxation, 0.36 eV is the correction for the cell's size, mostly for the ions' polarisation beyond it. The motion and its forces are only those within the cell. By the forces that set off that motion, the phonons' mean energy is 101 meV, and so the Huang–Rhys factor is 9.4. That makes the band 0.73 eV wide at half its height in the cold, and 0.74 eV at 300 K. The two states' parabolas cross 1.9 eV up, which is the classical barrier to capture without light. Any error in HSE06's gap passes into these energies. Stiff modes rule the phonons' mean energy, so the Huang–Rhys factor is a lower bound. In our one test, HSE06 put the emission of C in GaN 0.6 eV too low.", "HSE06 often makes so wide a gap too narrow, by a few tenths of an eV or, in the widest, by over 2 eV, so levels may lie further from one edge or both than is given, and one just inside the true gap may be missed."]}, "run_times": {"this_property": ["Our DFT code, r²SCAN single point (12 atoms, 4×4×4 k-mesh): 4 s on 4 vCPUs (AMD EPYC 9R45).", "Our DFT code, HSE06 single point with band energies (12 atoms, 45 k-points, bands at 6 k-points): 41 s on 16 vCPUs (AMD EPYC).", "Our DFT code, r²SCAN single point with band energies (12 atoms, 192 k-points, bands at 4 k-points): 10 s on 4 vCPUs (AMD EPYC).", "Our DFT code, r²SCAN DFPT Γ-point phonons, permittivity and Born charges with their ground state (12 atoms, 4×4×4 k-mesh, further k-points of its own for the field's response): 31 s on 4 vCPUs (AMD EPYC 9R45).", "pydefect, finite-size charge corrections, 31 runs: 1 to 3 s each on 4 vCPUs, summing to 74 s.", "Its runs, timed or not, include those on the perfect crystal, and the semilocal search for the defect's structures."]}}